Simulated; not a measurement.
{"material": "amorphous SiO₂/largely crystalline HfO₂ with an oxide layer of 75% Ra and 25% Y", "family": "dipole layers between amorphous silica and largely crystalline hafnia", "design": {"dopant": "Ra", "codopant": "Y", "share": 25}, "added_cations_1e14_per_cm2": {"Ra": 5.44, "Y": 1.81}, "method": "Learned potentials made this structure. NEP89 quenched the two films, and PET-MAD relaxed them, and then, with every mass set to 25 u, melted the middle of the stack at 5000 K, held it at 3200 K for 4.5 ps, cooled it to 1400 K in 9 ps and then to 100 K, and relaxed it. r²SCAN at 500 eV (PAW, Γ point, dipole correction) then relaxed it for up to 12 steps, towards 0.12 eV/Å. Atoms tagged 0 stayed where the potentials put them, and those tagged 2 moved as one body. The undoped stacks' and crystalline oxides' values were calculated beforehand in the DFT code, with the same PAW files. A threshold shift is the vacuum step of a blank, which is the same stack with a layer of HfO₂, less this stack's.", "check_against_measurements": "This method missed its check: for six elements, differences between mean shifts were 0.32 V off, where 0.25 was allowed and predicting no change gives 0.44. That supports a large change's direction, and not its size. The other quantities are unchecked. No measured shift was compared for Ra. Measured with Y alone, in other stacks: −0.14 V for 0.1 nm of its oxide, and −0.22 V for 0.7 nm (Zheng et al., IEEE Transactions on Electron Devices, 2022).", "limits": "There is no silicon channel, gate metal or fixed charge, and the layer was put at the interface by hand. The potentials have no explicit long-range electrostatics. PET-MAD's energies favour large dipoles more than r²SCAN's do, so it probably exaggerates differences between layers. The slab's free faces can set its gap. The melt's height is fixed by an assumed volume for each oxide, which the added thickness mostly repeats.", "note": "This is one small glass. Its step scatters from glass to glass by 0.6 to 1.2 V, depending on the layer, so only the mean of many is a prediction. A state's shares are as the DFT code divides it among the atoms, and another division would give other shares.", "zero_of_the_shifts": "The blank only adds HfO₂ to HfO₂, which should shift nothing, yet its vacuum step lies 0.26 ± 0.05 V from that of the stack with no layer, for an unknown cause. So the zero of these shifts is unsure by about that much, and those from the blank were mostly more negative than the measured ones.", "threshold_shift_of_all_cells_V": {"mean": -0.952, "standard_error": 0.089, "cells": 128, "mean_from_the_stack_with_no_layer": -0.687}, "r2SCAN": {"vacuum_step_hafnia_less_silica_eV": 0.322, "slab_gap_eV": 3.467, "highest_filled_state_shares": {"O": 0.94, "Si": 0.01, "Hf": 0.04, "Ra": 0.02, "Y": 0.0}, "lowest_empty_state_shares": {"O": 0.59, "Si": 0.27, "Hf": 0.0, "Ra": 0.02, "Y": 0.12}, "threshold_shift_V": -1.941, "largest_force_left_eV_per_angstrom": 0.072, "dopants": {"Ra": {"effective_coordination_number": 4.77, "oxygen_bond_angstrom": 2.766, "share_of_its_oxygens_on_Si": 0.5, "share_of_its_oxygens_on_Hf": 0.5}, "Y": {"effective_coordination_number": 3.42, "oxygen_bond_angstrom": 2.138, "share_of_its_oxygens_on_Si": 0.88, "share_of_its_oxygens_on_Hf": 0.0}}, "Si_O_Si_bridges": 43, "oxygens_on_one_Si": 11, "O_O_bonds": 0}, "structure_from_the_learned_potentials": {"cell_angstrom": [10.5, 10.5, 30.0], "elements": "O O O O O O Si Si O Si Si O Si Si O O O Si O O O O O Si O Si O O O O O O Si O O Si Si Si O Si O O O O Si O O O Si O O Si Si Si O Si O O O Si O Si O O O Si O O O Si O O O Hf O Hf O O Hf O O O O O Hf Hf O O O O O O Hf O Hf O O O O Hf O O O O O O Hf Hf Hf Hf O O Hf O O O Hf Hf O O O Hf O O O Hf Hf Hf O Hf O O O Hf Hf O O Hf O O O O O Hf Ra Y O Ra O O Ra O O Ra Ra O Ra O O Y O", "tags": "01001011010111000000111110000110010111011001010100001110001000111111111121122112221212221211211211112221111212112222212221212222212112111211211111111111111111111", "positions_angstrom": [[6.141, 8.973, 7.416], [0.956, 3.618, 9.759], [9.391, 1.949, 9.176], [10.166, 5.298, 6.37], [1.084, 7.808, 9.952], [6.963, 2.756, 8.529], [8.346, 3.128, 9.328], [1.501, 9.514, 15.102], [1.742, 6.793, 5.598], [5.4, 8.72, 9.995], [8.683, 5.002, 6.976], [8.341, 0.071, 11.302], [10.352, 5.579, 12.96], [4.619, 9.033, 15.589], [5.403, 3.307, 6.571], [3.148, 7.397, 7.775], [1.824, 9.548, 8.099], [3.17, 6.574, 6.37], [3.683, 3.306, 8.549], [4.172, 9.455, 9.165], [5.326, 9.62, 11.355], [0.564, 8.241, 15.421], [8.998, 8.103, 10.866], [4.144, 3.133, 10.177], [6.971, 8.479, 9.828], [0.199, 6.823, 6.12], [8.494, 9.266, 6.692], [4.538, 7.1, 5.642], [6.724, 8.22, 5.121], [4.679, 1.621, 10.41], [2.946, 3.286, 11.251], [7.877, 6.436, 6.755], [0.592, 8.653, 8.686], [2.312, 5.82, 10.94], [10.077, 9.801, 9.17], [8.428, 9.519, 10.025], [1.666, 7.268, 11.326], [4.977, 0.682, 11.718], [7.638, 0.006, 8.93], [8.006, 6.882, 11.346], [4.904, 7.149, 10.399], [3.407, 5.007, 6.622], [8.854, 4.558, 8.55], [4.736, 10.211, 16.596], [5.357, 8.448, 6.059], [0.684, 6.969, 12.584], [4.016, 9.436, 6.401], [1.283, 10.125, 13.561], [8.147, 7.855, 5.91], [7.968, 3.675, 6.291], [6.979, 1.038, 6.583], [7.304, 10.127, 7.404], [2.238, 10.156, 12.245], [5.661, 5.71, 9.971], [1.231, 0.154, 16.187], [4.506, 4.257, 7.537], [0.11, 7.644, 7.522], [5.345, 5.358, 8.451], [3.642, 0.434, 12.621], [3.329, 9.028, 7.85], [9.567, 7.525, 5.142], [6.842, 2.643, 6.919], [7.902, 2.903, 10.935], [8.942, 5.786, 12.174], [4.744, 7.518, 16.299], [7.905, 1.541, 11.918], [5.142, 4.343, 10.703], [8.556, 3.62, 18.66], [7.216, 5.873, 10.316], [1.67, 4.282, 10.999], [2.648, 8.492, 11.927], [1.547, 0.337, 11.007], [10.395, 3.684, 24.877], [8.615, 4.963, 16.808], [4.987, 3.095, 19.244], [10.393, 10.374, 23.352], [5.144, 9.256, 23.065], [6.883, 0.122, 21.274], [3.346, 4.218, 19.705], [5.143, 6.534, 22.865], [5.144, 4.004, 23.055], [6.892, 3.685, 24.875], [3.21, 0.372, 21.031], [8.643, 9.259, 23.059], [5.007, 6.998, 20.677], [6.893, 5.123, 23.346], [10.396, 6.49, 24.817], [10.391, 1.241, 24.829], [7.07, 7.944, 20.679], [1.642, 9.254, 23.06], [0.034, 0.291, 21.199], [3.22, 7.96, 20.599], [1.643, 7.782, 24.449], [3.393, 5.494, 21.276], [6.733, 4.172, 19.442], [8.644, 4.009, 23.063], [6.675, 5.047, 17.568], [5.27, 8.175, 18.968], [1.76, 2.97, 19.16], [6.771, 9.596, 19.434], [5.151, 1.283, 22.868], [8.643, 6.537, 22.863], [3.39, 8.93, 24.879], [0.08, 4.505, 17.187], [3.359, 2.86, 21.189], [7.003, 2.583, 20.722], [6.263, 7.034, 17.456], [1.643, 2.535, 24.454], [8.71, 1.363, 20.744], [5.143, 7.783, 24.452], [6.28, 1.353, 12.41], [1.733, 5.634, 19.2], [10.396, 5.121, 23.346], [3.394, 6.488, 24.821], [1.648, 6.531, 22.863], [10.392, 8.932, 24.876], [3.393, 10.368, 23.351], [10.479, 4.277, 19.23], [6.893, 6.491, 24.82], [6.894, 8.932, 24.878], [8.644, 1.289, 22.868], [1.591, 1.702, 20.894], [1.645, 4.002, 23.059], [10.222, 2.725, 20.594], [3.395, 3.682, 24.876], [3.394, 5.12, 23.346], [8.643, 7.787, 24.448], [5.145, 2.537, 24.45], [3.396, 1.24, 24.82], [8.735, 6.762, 20.76], [1.64, 1.282, 22.871], [5.619, 9.0, 14.32], [8.51, 0.172, 19.166], [6.894, 10.374, 23.353], [5.105, 1.624, 20.775], [10.438, 7.916, 20.483], [5.297, 0.408, 19.237], [8.644, 2.536, 24.454], [8.993, 6.132, 18.886], [10.38, 5.362, 21.161], [6.898, 1.242, 24.828], [4.928, 5.649, 19.217], [7.779, 6.671, 15.969], [1.598, 6.838, 20.824], [10.379, 2.406, 15.061], [0.841, 1.467, 9.354], [3.057, 8.868, 14.965], [10.008, 8.773, 17.993], [6.998, 5.373, 21.069], [0.72, 4.323, 12.338], [2.239, 6.091, 15.607], [6.922, 7.289, 12.491], [4.26, 5.916, 13.824], [3.163, 9.855, 18.486], [6.517, 4.405, 13.74], [10.253, 5.344, 14.519], [8.277, 8.722, 14.288], [8.156, 3.587, 15.565], [8.719, 1.784, 13.245], [4.725, 7.649, 12.865], [7.494, 8.61, 17.745]]}, "structure_after_r2SCAN": {"cell_angstrom": [10.5, 10.5, 30.0], "elements": "O O O O O O Si Si O Si Si O Si Si O O O Si O O O O O Si O Si O O O O O O Si O O Si Si Si O Si O O O O Si O O O Si O O Si Si Si O Si O O O Si O Si O O O Si O O O Si O O O Hf O Hf O O Hf O O O O O Hf Hf O O O O O O Hf O Hf O O O O Hf O O O O O O Hf Hf Hf Hf O O Hf O O O Hf Hf O O O Hf O O O Hf Hf Hf O Hf O O O Hf Hf O O Hf O O O O O Hf Ra Y O Ra O O Ra O O Ra Ra O Ra O O Y O", "tags": "01001011010111000000111110000110010111011001010100001110001000111111111121122112221212221211211211112221111212112222212221212222212112111211211111111111111111111", "positions_angstrom": [[6.141, 8.973, 7.416], [0.92, 3.733, 9.805], [9.391, 1.949, 9.176], [10.166, 5.298, 6.37], [1.135, 7.804, 9.918], [6.963, 2.756, 8.529], [8.351, 3.134, 9.337], [1.719, 9.911, 15.045], [1.742, 6.793, 5.598], [5.41, 8.728, 10.011], [8.683, 5.002, 6.976], [8.354, 0.139, 11.299], [10.455, 5.769, 12.993], [4.818, 9.683, 15.482], [5.403, 3.307, 6.571], [3.148, 7.397, 7.775], [1.824, 9.548, 8.099], [3.17, 6.574, 6.37], [3.683, 3.306, 8.549], [4.172, 9.455, 9.165], [5.378, 9.689, 11.323], [0.771, 8.695, 15.499], [8.979, 8.142, 10.912], [4.14, 3.164, 10.182], [6.978, 8.495, 9.811], [0.199, 6.823, 6.12], [8.494, 9.266, 6.692], [4.538, 7.1, 5.642], [6.724, 8.22, 5.121], [4.699, 1.66, 10.361], [2.917, 3.298, 11.232], [7.877, 6.436, 6.755], [0.592, 8.653, 8.686], [2.383, 5.872, 10.961], [10.077, 9.801, 9.17], [8.43, 9.538, 10.048], [1.77, 7.35, 11.303], [5.028, 0.743, 11.68], [7.638, 0.006, 8.93], [8.017, 6.898, 11.432], [4.912, 7.17, 10.391], [3.407, 5.007, 6.622], [8.854, 4.558, 8.55], [4.825, 11.07, 16.199], [5.357, 8.448, 6.059], [0.747, 7.13, 12.526], [4.016, 9.436, 6.401], [1.332, 10.299, 13.464], [8.147, 7.855, 5.91], [7.968, 3.675, 6.291], [6.979, 1.038, 6.583], [7.304, 10.127, 7.404], [2.302, 10.237, 12.172], [5.672, 5.737, 9.988], [1.496, 0.668, 16.012], [4.506, 4.257, 7.537], [0.11, 7.644, 7.522], [5.345, 5.358, 8.451], [3.685, 0.541, 12.562], [3.329, 9.028, 7.85], [9.567, 7.525, 5.142], [6.842, 2.643, 6.919], [7.947, 2.96, 10.936], [9.021, 5.849, 12.221], [5.05, 8.366, 16.474], [7.922, 1.612, 11.93], [5.125, 4.374, 10.707], [8.88, 4.597, 18.836], [7.224, 5.904, 10.37], [1.68, 4.368, 11.043], [2.742, 8.589, 11.871], [1.619, 0.378, 10.903], [10.754, 4.999, 24.961], [8.818, 5.726, 16.822], [5.355, 4.306, 19.386], [10.753, 11.689, 23.436], [5.503, 10.571, 23.148], [7.214, 1.353, 21.325], [3.717, 5.414, 19.83], [5.502, 7.849, 22.949], [5.504, 5.319, 23.139], [7.251, 5.0, 24.958], [3.609, 1.6, 21.112], [9.003, 10.574, 23.143], [5.351, 8.265, 20.759], [7.253, 6.438, 23.429], [10.755, 7.805, 24.901], [10.751, 2.556, 24.912], [7.441, 9.186, 20.754], [2.002, 10.569, 23.144], [0.372, 1.551, 21.31], [3.544, 9.193, 20.626], [2.002, 9.097, 24.533], [3.747, 6.76, 21.348], [7.129, 5.359, 19.629], [9.004, 5.324, 23.147], [6.976, 5.998, 17.681], [5.628, 9.366, 19.042], [2.156, 4.164, 19.247], [7.163, 10.794, 19.449], [5.51, 2.598, 22.952], [9.003, 7.852, 22.946], [3.75, 10.245, 24.963], [0.303, 5.509, 17.316], [3.7, 4.1, 21.312], [7.341, 3.801, 20.899], [6.613, 8.038, 17.614], [2.003, 3.85, 24.537], [9.069, 2.601, 20.767], [5.502, 9.098, 24.536], [6.297, 1.468, 12.359], [2.068, 6.818, 19.252], [10.755, 6.436, 23.43], [3.753, 7.803, 24.905], [2.007, 7.846, 22.947], [10.751, 10.246, 24.96], [3.753, 11.683, 23.435], [10.768, 5.465, 19.346], [7.252, 7.806, 24.904], [7.253, 10.247, 24.961], [9.004, 2.604, 22.952], [1.972, 2.9, 20.964], [2.005, 5.317, 23.143], [10.612, 3.962, 20.723], [3.754, 4.997, 24.96], [3.754, 6.435, 23.43], [9.002, 9.102, 24.531], [5.504, 3.852, 24.534], [3.755, 2.555, 24.904], [9.085, 8.002, 20.868], [1.999, 2.597, 22.954], [5.812, 9.408, 14.232], [8.898, 1.353, 19.224], [7.253, 11.69, 23.436], [5.471, 2.781, 20.822], [10.778, 9.111, 20.465], [5.704, 1.626, 19.216], [9.003, 3.851, 24.538], [9.23, 7.129, 19.083], [10.753, 6.622, 21.279], [7.257, 2.557, 24.912], [5.38, 6.866, 19.342], [8.186, 7.573, 16.181], [1.939, 8.059, 20.872], [10.404, 2.876, 14.982], [0.872, 1.593, 9.365], [3.266, 9.277, 14.889], [10.271, 9.668, 17.874], [7.354, 6.623, 21.229], [0.764, 4.445, 12.4], [2.339, 6.562, 15.877], [6.96, 7.327, 12.569], [4.393, 6.135, 14.022], [3.574, 10.956, 18.427], [6.432, 4.405, 13.894], [10.452, 5.655, 14.56], [8.593, 9.121, 14.102], [8.289, 4.292, 15.651], [8.712, 1.85, 13.279], [4.861, 7.854, 13.059], [7.766, 9.711, 17.768]]}, "run_times": ["melt and quench of 2 cells with the learned potential PET-MAD, 64 runs (161 atoms): 4,298 to 8,013 s each on 4 vCPUs (AMD EPYC).", "r²SCAN relaxation, 128 runs (161 atoms): 317 to 2,439 s each on 16 vCPUs (AMD EPYC, Intel Xeon).", "HSE06 single point, 4 runs (161 atoms): 705 to 939 s each on 16 vCPUs (AMD EPYC, Intel Xeon)."]}